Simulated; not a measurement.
{"formula": "CrO3", "space_group": "Pnma", "property": "relaxed structure and formation energy", "method": {"name": "r²SCAN+rVV10", "program": "dft", "known_error": "On crystals of molecules or chains in our tests, it missed measured formation enthalpies by 0.07 eV per atom and volumes by 3% on average. Its competing phases and elements may have used any of our builds. Put on one zero, their energies agreed within 0.13 meV per atom in nine of ten, but about one magnetic run in fifty ended in another state."}, "notes": ["The hull is built from a list of measured and predicted phases of these elements, in the same method. Most of those were relaxed by a learned potential and then loosely by DFT, which in a few left the potential's cell as it was.", "In our tests the cohesive energies of 22 transition metals missed by 0.4 eV per atom on average, and a compound carries its elements' errors in proportion.", "A label such as O1 counts that element's sites, in the structure's order.", "The formation energy is relative to antiferromagnetic bcc Cr and O₂ molecules.", "The gap in r²SCAN+rVV10 is typically 20 to 30% too narrow, by our tests."], "values": {"formation_energy_eV_per_atom": -1.637, "energy_above_hull_meV_per_atom": 64, "cohesive_energy_eV_per_atom": 4.71, "band_gap_eV": 1.57, "gap_is_direct": false, "least_direct_gap_eV": 1.58, "density_g_per_cm3": 3.06, "volume_Å3_per_atom": 13.55, "magnetic_order": "none", "dimensions_of_bonding": 1, "is_polar": false, "nearest_neighbours_Å": {"Cr–O": 1.56}, "neighbours": {"Cr": "4 O (2 at 1.56, 1 at 1.72 and 1 at 1.75 Å) [CrO₄ tetrahedron, uneven bonds]", "O1": "2 Cr at 1.72 and 1.75 Å (153° apart)", "O2": "1 Cr at 1.56 Å"}, "shortest_distances_of_other_pairs_Å": {"Cr–Cr": 3.38}, "lowest_mixture_of_other_formulas": [{"formula": "CrO2", "space_group": "P4_2/mnm", "share_of_atoms": 0.75, "formation_energy_eV_per_atom": -2.245, "structure_is_from": "the Materials Project"}, {"formula": "O2", "space_group": "C2/m", "share_of_atoms": 0.25, "formation_energy_eV_per_atom": -0.068, "structure_is_from": "the Materials Project"}], "energy_above_that_mixture_meV_per_atom": 64}, "measured": ["Measured on CrO3 (Ama2): band gap 2.0 eV.", "Measured on CrO3 (Ama2): cohesive energy 1733.6 kJ/mol (298 K).", "Measured on CrO3 (Ama2): cohesive energy 1733.6 kJ/mol, or 4.4919 eV per atom (standard enthalpy of atomisation at 298 K).", "Measured on CrO3 (Ama2): density 2.8 g/cm³.", "Measured on CrO3 (orthorhombic, Ama2): density 2.81 g/cm³.", "Measured on CrO3 (Ama2): formation enthalpy -578 kJ/mol (298 K).", "Measured on CrO3 (Ama2): formation enthalpy -140.9 kcal/mol (298 K).", "Measured on CrO3 (Ama2): optical gap 2.0 eV.", "Measured on CrO3 (Ama2): optical gap 2.0 eV (crystalline).", "Measured on CrO3 (Ama2): volume 14.71 Å³/atom (diffraction)."], "structure": {"cell": {"a": 5.573, "b": 7.77, "c": 5.006}, "sites": [["Cr", "4c", 0.2366, 0.25, 0.0595], ["O", "4c", 0.0305, 0.25, 0.3165], ["O", "8d", 0.1988, 0.088, 0.8786]], "relaxed_in": "r²SCAN+rVV10", "before_relaxation": {"source": "a calculated one from the Materials Project", "space_group": "Pna2_1", "cell": {"a": 5.561, "b": 5.338, "c": 8.667}, "sites": [["Cr", "4a", 0.2262, 0.0715, 0], ["O", "4a", 0.0811, 0.8311, 0.4944], ["O", "4a", 0.2198, 0.3939, 0.3565], ["O", "4a", 0.2268, 0.4133, 0.6528]]}}, "notes_on_the_results": {"notes": ["DFT reaches this structure both by itself and after a learned potential has taken the relaxation's first steps. No distortion of lower symmetry was looked for, except any that an order of spins or orbitals brings, so the crystal may be unstable against one.", "The crystal's relaxation began in space group Pna2_1 with 16 atoms in the primitive cell, and ended within 0.03 Å of the higher symmetry of space group Pnma.", "Through its 4 O, Cr shares corners with 2 Cr (Cr–O–Cr 153°).", "The strongest bonds, judged by their lengths, form chains, and the shortest contact between those is O–O at 2.87 Å.", "Another structure of this formula, one from the Materials Project in space group Ama2, lies 21 meV per atom below the crystal. That structure has a formation energy of −1.658 eV per atom and 13.7 Å³ per atom, and is listed with 8 atoms in its primitive cell. On its own mesh of k-points, that structure's gap is 2.3 eV in r²SCAN+rVV10.", "No lower state came from starting with parallel or opposed spins.", "The band gap is indirect, from the zone-boundary point k = (0.5, 0, 0) to Γ. The least direct gap lies at Γ. Here k is in the reciprocal axes of the conventional cell."]}, "run_times": {"relaxation_and_ground_state": ["The learned potential PET-OMat, first guess at the structure, which DFT may not use (16 atoms): 12 s on 4 vCPUs (AMD EPYC).", "r²SCAN+rVV10 single point, 4 runs (16 atoms): from 4 s (36 k-points, light settings) to 37 s (36 k-points, spin-polarised) on 4 vCPUs, summing to 93 s.", "r²SCAN+rVV10 single point, 4 runs (spin-polarised, light settings): from 7 s (16 atoms, 72 k-points) to 21 s (32 atoms, 36 k-points) on 16 vCPUs, summing to 56 s.", "r²SCAN+rVV10 relaxation, 3 runs (16 atoms): from 7 s (54 k-points, 2 steps) to 27 s (36 k-points, 13 steps) on 16 vCPUs (Intel Xeon), summing to 43 s.", "r²SCAN+rVV10 relaxation, 2 runs (16 atoms): 26 s (24 k-points, 8 steps) and 36 s (36 k-points, 6 steps) on 4 vCPUs (Intel Xeon).", "r²SCAN+rVV10 single point with band energies (16 atoms, 54 k-points, bands at 72 k-points): 12 s on 16 vCPUs (Intel Xeon).", "r²SCAN+rVV10 single point with band energies (16 atoms, 54 k-points, bands at 15 k-points): 18 s on 4 vCPUs (Intel Xeon).", "Together these used 42 vCPU-minutes."]}}